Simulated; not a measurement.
{"material": "amorphous Si₈₅Al₉Sr₆ oxide", "nominal_atomic_percent": {"Al": 3.11, "O": 65.46, "Si": 29.36, "Sr": 2.07}, "how_its_cells_were_made": "The learned potential PET-MAD-S 1.6 cooled 6 melts of about 100 atoms (starting temperature 4400 to 4500 K) at 96 to 99 K/ps, with its pressure corrected to DFT's, to 45% of their starting temperature, and then to 300 K in a few ps. VASP, in r²SCAN+rVV10 without spin, then relaxed each glass's atoms and volume at 0 K. Springs kept the hot anions from pairing. So fast a quench leaves more disorder than a real glass has, and the composition may really crystallise or unmix.", "cell": "Number 6 of 6. One cell's values scatter about the glass's.", "atoms_in_the_cell": {"Al": 2, "O": 64, "Si": 29, "Sr": 3}, "structure": {"method": "A learned potential's quench, last relaxed in r²SCAN+rVV10 by our DFT code.", "cubic_cell_side_angstrom": 11.405, "positions_angstrom": {"Al": [[8.74, 0.52, 9.66], [1.57, 8.66, 1.64]], "O": [[11.04, 8.48, 9.49], [7.88, 10.92, 10.77], [9.08, 0.74, 4.11], [1.76, 8.57, 11.31], [3.89, 2.67, 10.72], [3.67, 9.62, 9.56], [11.3, 4.38, 2.29], [1.31, 5.61, 4.15], [2.73, 4.9, 0.16], [7.75, 3.67, 9.73], [5.14, 5.61, 0.89], [8.77, 7.77, 2.71], [2.08, 10.18, 2.25], [9.36, 8.94, 0.45], [10.56, 3.94, 4.76], [3.1, 7.34, 4.98], [7.68, 9.6, 7.15], [6.21, 6.97, 2.77], [1.28, 3.17, 10.39], [10.17, 4.67, 9.4], [9.7, 1.98, 10.09], [3.02, 3.32, 8.39], [0.04, 6.43, 8.04], [9.69, 4.94, 6.76], [6.19, 4.3, 2.89], [10.25, 6.45, 0.98], [7.63, 1.27, 8.62], [2.16, 2.43, 1.38], [7.38, 0.61, 6.18], [1.2, 8.4, 6.5], [5.59, 2.83, 8.5], [3.76, 8.98, 6.99], [9.67, 2.11, 6.25], [5.56, 10.48, 5.52], [10.96, 10.97, 10.83], [0.9, 0.3, 6.06], [5.52, 10.74, 8.03], [3.03, 0.01, 7.69], [7.79, 3.48, 7.07], [0.78, 10.34, 8.41], [1.62, 3.13, 3.86], [8.04, 3.68, 4.67], [2.33, 7.32, 2.39], [4.59, 10.12, 3.14], [9.72, 3.92, 0.32], [0.59, 3.92, 7.82], [1.88, 7.75, 8.86], [0.44, 1.03, 2.79], [6.58, 0.34, 3.32], [10.26, 8.53, 7.17], [2.53, 9.87, 4.77], [7.97, 2.36, 2.36], [8.64, 4.93, 2.44], [7.0, 9.18, 1.32], [6.99, 9.19, 3.89], [3.96, 5.54, 3.31], [9.61, 10.59, 8.71], [1.05, 1.45, 8.5], [4.67, 4.93, 9.76], [8.71, 11.22, 1.77], [3.01, 0.85, 3.48], [11.28, 8.58, 2.2], [3.76, 7.19, 10.62], [9.7, 10.83, 6.12]], "Si": [[4.12, 5.7, 11.07], [4.36, 3.4, 9.3], [2.64, 6.45, 3.7], [9.29, 9.76, 7.27], [8.92, 0.81, 5.73], [9.13, 3.64, 5.91], [8.21, 10.08, 0.66], [1.42, 0.2, 7.51], [10.78, 4.99, 7.89], [5.93, 10.41, 3.96], [9.97, 4.92, 1.57], [1.48, 2.95, 8.72], [2.56, 3.25, 0.05], [2.66, 8.63, 5.85], [2.78, 8.37, 10.06], [0.44, 4.25, 3.89], [3.99, 10.19, 8.06], [7.7, 3.8, 3.13], [0.38, 8.06, 7.92], [5.35, 5.62, 2.5], [7.21, 8.21, 2.63], [7.22, 2.81, 8.38], [3.08, 10.62, 3.41], [9.94, 7.96, 1.61], [1.81, 1.82, 2.95], [8.05, 0.82, 2.87], [11.04, 10.1, 9.55], [6.55, 10.74, 6.79], [9.28, 3.55, 10.18]], "Sr": [[11.4, 10.55, 4.26], [0.57, 6.32, 10.53], [11.13, 1.52, 0.62]]}}, "density": {"method": "The volume that VASP's r²SCAN+rVV10 gave after the learned potential's quench.", "known_error": "It was 4% from the measured density (root mean square) in 45 oxide glasses and dense films.", "g_per_cm3": 2.41}, "thermal_conductivity": {"method": "Calculated by the harmonic theory of Allen and Feldman, in r²SCAN+rVV10 without spin, by our plane-wave PAW DFT code. That relaxed the cell's atoms again at its volume, to 0.003 eV/Å, and found its force constants by perturbation theory, at 500 eV and Γ. They were interpolated to 4×4×4 wavevectors, with the long-ranged forces of the Born charges. A mode's diffusivity sums its couplings to the others by the heat flux, and we gave that sum's delta function a Gaussian's standard deviation of 1.5 meV, which is four spacings of the lower half of the modes. The modes have Bose–Einstein statistics, and the structure is frozen at every temperature. Anharmonicity, the long free paths of sound waves, any electrons' heat and a film's interfaces are left out.", "known_error": "It usually reads low, and it failed its check on films. For about 55 bulk oxide glasses at room temperature, it gave a median 0.8 of the measured value, and 0.65 to 1.1 for eight in ten. About a quarter of those were measured as diffusivities, which we multiplied by our own heat capacities. For 19 oxide and nitride films the median was 0.8 too, but that range was 0.5 to 1.6, and it predicted the changes between one laboratory's films no better than assuming none. In–Zn and In–Ga–Zn oxides read 0.45 to 0.75, and no oxide of Hf or Zr could be checked. Other temperatures are nearly unchecked, and the cold values can be much lower still, as Si₃N₄'s was at 100 K.", "at_300_k_w_per_m_k": 0.869, "along_x_y_and_z_at_300_k_w_per_m_k": [0.854, 0.954, 0.801], "by_temperature_w_per_m_k": {"100 K": 0.421, "150 K": 0.595, "200 K": 0.717, "250 K": 0.804, "300 K": 0.869, "400 K": 0.958, "500 K": 1.01, "600 K": 1.05}}, "dielectric_response": {"method": "Perturbation theory in r²SCAN+rVV10 by our DFT code, on a shifted 2×2×2 mesh, with the ions' part from the harmonic modes at Γ. One soft mode can dominate that part in a cell.", "known_error": "These weren't themselves checked against measurements. In 356 oxide cells both constants were a median 2% above those of a method in VASP, whose static constant erred by about 25% against measured oxides. That one was 1.6 to 1.8 times too high for five of nine films with much La or Zr, and only 0.4 to 0.6 of the four highest measured constants, those of Nb₂O₅, SrTa₂O₆, LaLuO₃ and a bismuth borate.", "electronic_dielectric_constant": 2.21, "static_dielectric_constant": 4.99, "mean_born_charges_e": {"Al": 2.63, "O": -1.64, "Si": 3.19, "Sr": 2.37}}, "run_times": ["r²SCAN+rVV10 relaxation, perturbation theory with a field and Allen–Feldman sums in our DFT code (98 atoms): 375 s on 16 vCPUs (AMD EPYC)."]}